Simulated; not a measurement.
{"formula": "CeSi", "space_group": "Pnma", "property": "relaxed structure and ground state", "method": {"name": "rVV10", "program": "VASP 6.6.1", "in_general": "The crystal is relaxed with density functional theory in VASP, a plane-wave PAW code, using rVV10, a nonlocal van der Waals functional, with spin. DFT starts from a learned potential's guess (PET-MAD or PET-OMat) where that lies near the starting structure, and from the starting structure too where the guess goes far. A few collinear magnetic orders are tried wherever a moment survives, and the relaxation keeps the starting symmetry unless such an order lowers it. All this is at 0 K, for perfectly ordered crystals, without zero-point energy, spin–orbit coupling or a Hubbard U. VASP gives the energies, forces and stresses, and our own optimiser moves the atoms and the cell, with the stress corrected for the finite cutoff.", "caveats": ["A partly filled f shell can have several states, which VASP didn't search, so this one may not be the lowest. We haven't tested this functional against measurements on such crystals."]}, "notes": ["Ce's 4f electrons are in the valence. Functionals often place such levels poorly, and we haven't tested rVV10 on them.", "A partly filled f shell can have several states, which VASP didn't search, so this one may not be the lowest. We haven't tested this functional against measurements on such crystals."], "caution": "Some of these results are doubtful; see the notes after them.", "values": {"volume_Å3_per_atom": 23.88, "density_g_per_cm3": 5.85, "formation_energy_eV_per_atom": -0.591, "band_gap_eV": 0.0, "magnetic_order": "ferromagnetic", "net_spin_moment_μB_per_formula_unit": 0.93, "largest_atomic_spin_moment_μB": 0.72}, "structure": {"cell": {"a": 8.246, "b": 3.913, "c": 5.92}, "sites": [["Ce", "4c", 0.1794, 0.25, 0.1139], ["Si", "4c", 0.0344, 0.25, 0.6206]], "relaxed_in": "rVV10", "starting_structure": "a measured one from the Crystallography Open Database", "before_relaxation": {"space_group": "Pnma", "cell": {"a": 8.3, "b": 3.955, "c": 5.952}, "sites": [["Ce", "4c", 0.1794, 0.25, 0.113], ["Si", "4c", 0.0336, 0.25, 0.6205]]}}, "measured": ["Measured at an unlisted temperature: a = 8.300 Å, b = 3.955 Å and c = 5.952 Å (Schobinger-Papamantellos and Buschow, Journal of Magnetism and Magnetic Materials 130, 242, 1994; COD 1528027). The relaxed volume is 2.2% smaller. In the measured cell, the relaxed fractional coordinates put every atom within 0.01 Å of its measured place."], "notes_on_the_results": {"notes": ["Relaxed CeSi: space group Pnma, 8 atoms in the primitive cell, 23.88 Å³ per atom, 5.85 g/cm³", "Neighbours: Ce has 7 Si at 3.07 to 3.24 Å and 8 Ce (4 at 3.73, 2 at 3.79 and 2 at 3.91 Å). Si has 2 Si at 2.49 Å (104° apart) and 7 Ce at 3.07 to 3.24 Å.", "Formation energy: −0.591 eV per atom, from fcc Ce (space group Fm-3m) and Si (space group Fd-3m).", "Magnetism: undecided, since the lowest states are too close to rank with confidence. One has opposed spins and no net moment, and the results here are for another, which is ferromagnetic, with a net moment of 0.93 μB per formula unit (μ₀M = 0.227 T). The moments within atomic spheres, whose radii are about 0.4 of each atom's shortest bond and so grow with it, are Ce 0.72 μB.", "This is the lowest state found from 14 collinear starts. On the structure relaxed from parallel spins, rougher runs with fewer k-points give the states these energies in meV per Ce, by the share of Ce–Ce pairs that are opposed: parallel, 0; half at 3.73 Å, none at 3.79 Å and none at 3.91 Å, +4.3; parallel with other moments on Ce, +9.3; all at 3.73 Å, none at 3.79 Å and none at 3.91 Å, +10.5. With each relaxed and with the full k-points, the best other state lies 3.8 meV per Ce higher. The list leaves out further states, from +11.0 up.", "Band gap (rVV10): none, so it is a metal. The density of states at the Fermi level, averaged over about 0.1 eV, is 2.76 per eV per atom. Its spin polarisation is 56%, in favour of the majority spin."]}, "run_times": {"this_calculation": ["VASP, rVV10 single point, 13 runs (8 atoms): from 51 s (120 k-points, light settings) to 5.6 min (240 k-points, spin-polarised) on 16 vCPUs, summing to 35 min.", "VASP, rVV10 single point, 9 runs (16 atoms, spin-polarised): from 4.1 min (72 k-points, light settings) to 14 min (128 k-points) on 32 vCPUs, summing to 54 min.", "The learned potential PET-OMat, finite-difference Hessian to precondition DFT's relaxation, 2 runs: 8 s (8 atoms) and 9 s (16 atoms) on 4 vCPUs (Intel Xeon).", "VASP, rVV10 relaxation (8 atoms, 108 k-points, spin-polarised, 5 steps): 8.7 min on 16 vCPUs (AMD EPYC).", "VASP, rVV10 relaxation (16 atoms, 128 k-points, spin-polarised, 3 steps): 31 min on 32 vCPUs (AMD EPYC).", "VASP, rVV10 single point with band energies (8 atoms, 256 k-points, bands at 138 k-points, spin-polarised): 8.2 min on 16 vCPUs (AMD EPYC).", "Together these used 59 vCPU-hours."]}}